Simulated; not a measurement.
{"formula": "Rb2Pu3TiO12", "space_group": "R-3m", "property": "effective masses", "method": {"name": "r²SCAN without spin–orbit coupling or phonons, as the bare bands' conductivity masses, averaged over each edge's carriers at 300 K", "program": "The DFT code and BoltzTraP2 26.3.1"}, "notes": ["A carrier's mass is the harmonic mean over directions.", "The distance to the next band is the least at one k-point, among the states within 0.1 eV of the edge.", "The moments are held in their order, which a real crystal may have lost at 300 K. Another order, even of nearly the same energy, can halve or double a heavy mass.", "Values are capped at 50 mₑ. A heavier mass is only rough, and the interpolation's noise can make it far too light.", "In reality an actinide's 5f bands are much changed by spin–orbit coupling and by correlation, which are left out, so the figures for any edge that is made of them are only a rough guide.", "The remaining notes are on the crystal's structure and ground state.", "A partly filled 5f shell has several states in r²SCAN, and a calculation can end in one that is up to 0.1 eV per atom above the lowest, with another gap and another ranking of the magnetic orders.", "r²SCAN puts the filled 5f levels of plutonium too high and the empty ones too low, so the real gap may be much wider than r²SCAN's, as it was by 1.5 to 2 eV in our tests of three dioxides.", "The ground state's band edges weren't searched for again with spin–orbit coupling, so its gap with that may be too wide. The ground state's two gaps alone don't show whether spin–orbit coupling has inverted the bands.", "With spin–orbit coupling a gap in r²SCAN is usually too narrow, unless the bands are inverted, so it needn't be nearer the real one than the gap without.", "r²SCAN can choose the wrong magnetic order, or give one to a crystal that really has none."], "caution": "Some of these results are doubtful; see the notes after them.", "structure": {"cell": {"a": 7.74, "c": 17.66}, "sites": [["Rb", "6c", 0, 0, 0.3662], ["Pu", "9d", 0.5, 0, 0.5], ["Ti", "3a", 0, 0, 0], ["O", "18h", 0.1204, 0.8796, 0.9387], ["O", "18h", 0.1283, 0.8717, 0.1982]], "relaxed_in": "r²SCAN", "starting_structure": "a calculated one from the Alexandria database"}, "values": {"electron_mass_mₑ": 36, "electron_masses_by_direction_mₑ": {"in the ab plane": 27, "along c": "over 50"}, "electron_density_of_states_mass_mₑ": 21, "effective_density_of_conduction_states_at_300_K_per_cm3": 2.4e+21, "distance_to_the_next_conduction_band_of_its_spin_eV": 0.0, "hole_mass_mₑ": 3.7, "hole_masses_by_direction_mₑ": {"in the ab plane": 2.5, "along c": "over 50"}, "hole_density_of_states_mass_mₑ": 6.2, "effective_density_of_valence_states_at_300_K_per_cm3": 3.9e+20, "distance_to_the_next_valence_band_of_its_spin_eV": 0.01}, "ground_state": {"method": "r²SCAN", "program": "dft", "energy_above_hull_meV_per_atom": 114, "magnetic_order": "antiferromagnetic", "kind_of_order_is_decided_in_this_method": false}, "notes_on_the_results": {"notes": ["Spin–orbit coupling, which is left out, takes much of r²SCAN's gap, so the real masses may be far from these, and even several times lighter.", "Electrons: 26.6 mₑ in the ab plane and 130 along c, with a harmonic mean of 36.1. Their density-of-states mass, with all bands and valleys, is 20.9 mₑ. At the edge's own wavevector, the next band of its spin lies 0.01 eV higher. Among the states within 0.1 eV of the edge, that vertical distance falls to zero.", "Holes: 2.48 mₑ in the ab plane and over 6100 along c, with a harmonic mean of 3.72. Their density-of-states mass, with all bands and valleys, is 6.23 mₑ. At the edge's own wavevector, the next band of its spin lies 0.23 eV lower. Among the states within 0.1 eV of the edge, that vertical distance falls to about 0.01 eV.", "The gap of these bands, 0.52 eV, is well under HSE06's, 2.25, so their edges may be other states than the real ones, or have other shapes.", "The magnetic cell is twice as large as the crystal's primitive cell. That folds the bands, so the next band can be the same one, brought from another wavevector.", "The remaining notes are on the crystal's structure and ground state.", "The ground state's moments on plutonium are the spins alone, without the orbital moments that spin–orbit coupling brings. The real moments on plutonium, and their order, may be quite different, or they may vanish.", "The magnetic order is undecided, since the lowest states are too close to rank with confidence.", "The gap depends on the order: in r²SCAN and on the same k-points, another state, with a net moment of 6.0 μB per formula unit, has a gap that is 0.09 eV narrower."], "on_the_method": {"known_error": "We have no test on magnets or on bands as narrow as its electrons' and holes', whose masses depend strongly on the functional, and whose real carriers often hop as small polarons."}}, "run_times": {"this_property": ["r²SCAN single point with band energies, 8 runs (36 atoms, 98 k-points, spin-polarised): from 1.8 min (bands at 27 k-points) to 13 min (bands at 160 k-points) on 16 vCPUs, summing to 36 min.", "BoltzTraP2, band interpolation and Boltzmann transport (36 atoms, 14 bands, 102 irreducible k-points): 5 s on 4 vCPUs (Intel Xeon).", "Together these used 9.7 vCPU-hours."]}}